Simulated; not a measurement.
{"formula": "Na2MnGeF6", "space_group": "R3", "property": "effective masses", "method": {"name": "r²SCAN+U without spin–orbit coupling or phonons, as the bare bands' conductivity masses, averaged over each edge's carriers at 300 K", "program": "The DFT code and BoltzTraP2 26.3.1", "known_error": "We have no test on magnets, whose masses depend strongly on the functional and the U."}, "notes": ["A carrier's mass is the harmonic mean over directions.", "The distance to the next band is the least at one k-point, among the states within 0.1 eV of the edge.", "A density-of-states mass is that of one band with both spins which would hold as many carriers.", "The moments are held in their order, which a real crystal may have lost at 300 K. Another order, even of nearly the same energy, can halve or double a heavy mass.", "These masses can depend strongly on the U, and with the same U two codes differed by a quarter in one of our tests. Real carriers in such a crystal may hop as small polarons, which are left out.", "Coordinates of k are in the reciprocal axes of the conventional cell.", "The remaining notes are on the crystal's structure and ground state.", "In our tests on five chlorides and bromides, the gap in r²SCAN with a U was up to 1.5 eV too narrow. We have tested no fluoride, whose gap may be several eV too narrow.", "r²SCAN+U can choose the wrong magnetic order, or give one to a crystal that really has none."], "caution": "The crystal's structure or ground state is in some doubt; see the notes after the results.", "values": {"electron_mass_mₑ": 0.93, "electron_masses_by_direction_mₑ": {"in the ab plane": 0.86, "along c": 1.1}, "electron_density_of_states_mass_mₑ": 0.58, "effective_density_of_conduction_states_at_300_K_per_cm3": 1.1e+19, "conduction_bottom_at": "zone-boundary point k = (0, 0, 1.5)", "distance_to_the_next_conduction_band_of_its_spin_eV": 1.97, "distance_to_the_conduction_bottom_of_the_other_spin_eV": 0.29, "hole_mass_mₑ": 1.5, "hole_masses_by_direction_mₑ": {"in the ab plane": 1.5, "along c": 1.5}, "hole_density_of_states_mass_mₑ": 2.3, "effective_density_of_valence_states_at_300_K_per_cm3": 9e+19, "valence_top_at": "zone-boundary point k = (0, 0.5, 1)", "distance_to_the_next_valence_band_of_its_spin_eV": 0.69, "distance_to_the_valence_top_of_the_other_spin_eV": 0.92}, "structure": {"cell": {"a": 5.734, "c": 14.333}, "sites": [["Na", "3a", 0, 0, 0], ["Na", "3a", 0, 0, 0.5012], ["Mn", "3a", 0, 0, 0.716], ["Ge", "3a", 0, 0, 0.2179], ["F", "9b", 0.0661, 0.7073, 0.7877], ["F", "9b", 0.0549, 0.3871, 0.2858]], "relaxed_in": "r²SCAN+U (U = 1.7 eV on Mn)", "starting_structure": "a calculated one from the Alexandria database"}, "ground_state": {"method": "r²SCAN+U", "program": "dft", "energy_above_hull_meV_per_atom": 143, "magnetic_order": "ferromagnetic", "kind_of_order_is_decided_in_this_method": false}, "notes_on_the_results": {"notes": ["The remaining notes are on the crystal's structure and ground state.", "The magnetic order is undecided, since the lowest states are too close to rank with confidence.", "The gap depends on the order: in r²SCAN+U and on the same k-points, another state, with opposed spins and no net moment, has a gap that is 0.43 eV wider."]}, "run_times": {"this_property": ["r²SCAN+U single point with band energies, 5 runs (10 atoms, 400 k-points, spin-polarised): from 12 s (bands at 60 k-points) to 39 s (bands at 320 k-points) on 16 vCPUs, summing to 1.8 min.", "BoltzTraP2, band interpolation and Boltzmann transport (10 atoms, 3 bands, 572 irreducible k-points): 5 s on 4 vCPUs (Intel Xeon).", "Together these used 29 vCPU-minutes."]}}